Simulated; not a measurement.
{"formula": "V5C2", "space_group": "C2/c", "property": "relaxed structure and formation energy", "method": {"name": "r²SCAN", "program": "dft", "known_error": "On alloys and other crystals with few anions or none in our tests, it missed measured formation enthalpies by 0.05 eV per atom and volumes by 1.5% on average. Its competing phases and elements may have used any of our builds. Put on one zero, their energies agreed within 0.13 meV per atom in nine of ten, but about one magnetic run in fifty ended in another state."}, "notes": ["A learned potential took the relaxation's first steps, and DFT finished it. No distortion of lower symmetry was looked for, except any that an order of spins or orbitals brings, so the crystal may be unstable against one.", "The hull is built from a list of measured and predicted phases of these elements, in the same method. Most of those were relaxed by a learned potential and then loosely by DFT, which in a few left the potential's cell as it was.", "In our tests the cohesive energies of 22 transition metals missed by 0.4 eV per atom on average, and a compound carries its elements' errors in proportion.", "The states at the Fermi level are averaged over about 0.1 eV.", "A label such as V1 counts that element's sites, in the structure's order.", "The formation energy is relative to bcc V and graphite.", "Our list of phases has no other structure of this formula, so none was compared."], "values": {"formation_energy_eV_per_atom": -0.448, "energy_above_hull_meV_per_atom": 42, "cohesive_energy_eV_per_atom": 5.96, "band_gap_eV": 0.0, "states_at_fermi_level_per_eV_per_atom": 0.39, "unenhanced_sommerfeld_coefficient_mJ_per_K2_per_mol_of_atoms": 0.92, "density_g_per_cm3": 6.25, "volume_Å3_per_atom": 10.57, "magnetic_order": "none", "dimensions_of_bonding": 3, "is_polar": false, "nearest_neighbours_Å": {"V–C": 2.05}, "neighbours": {"V1": "4 C (2 at 2.11 and 2 at 2.14 Å) and 10 V at 2.42 to 2.80 Å", "V2": "3 C (1 at 2.05, 1 at 2.09 and 1 at 2.44 Å, the nearest two 143° apart) and 12 V at 2.47 to 3.07 Å", "V3": "3 C (1 at 2.17 and 2 at 2.22 Å) and 11 V at 2.42 to 3.07 Å", "C": "8 V at 2.05 to 2.44 Å"}, "lowest_mixture_of_other_formulas": [{"formula": "V2C", "space_group": "Pnma", "share_of_atoms": 0.857, "formation_energy_eV_per_atom": -0.572, "structure_is_by_analogy": true}, {"formula": "V", "share_of_atoms": 0.143}], "energy_above_that_mixture_meV_per_atom": 42}, "structure": {"cell": {"a": 11.271, "b": 4.96, "c": 5.338, "beta": 97.32}, "sites": [["V", "4e", 0, 0.0835, 0.25], ["V", "8f", 0.0913, 0.416, 0.9213], ["V", "8f", 0.2162, 0.1081, 0.2942], ["C", "8f", 0.1053, 0.2102, 0.5849]], "relaxed_in": "r²SCAN", "before_relaxation": {"source": "a calculated one from the Alexandria database", "space_group": "C2/c", "cell": {"a": 11.374, "b": 4.953, "c": 5.388, "beta": 97.53}, "sites": [["V", "4e", 0, 0.0834, 0.25], ["V", "8f", 0.0914, 0.4145, 0.9198], ["V", "8f", 0.2167, 0.1047, 0.2992], ["C", "8f", 0.1059, 0.2087, 0.5852]]}}, "notes_on_the_results": {"notes": ["Through its 4 C, V1 shares edges with 6 V, and corners with 16 V (V–C–V 73 to 141°). Through its 3 C, V2 shares edges with 3 V, and corners with 15 V (V–C–V 73 to 150°). Through its 3 C, V3 shares edges with 2 V, and corners with 17 V (V–C–V 73 to 150°).", "The V₂C in the mixture lies 9 meV per atom below a measured form, which is in space group Pbcn (COD 1533881).", "No lower state came from starting with parallel or opposed spins."]}, "run_times": {"relaxation_and_ground_state": ["The learned potential PET-OMat, first guess at the structure, which DFT may not use (14 atoms): 10 s on 4 vCPUs (AMD EPYC).", "r²SCAN single point, 3 runs (14 atoms): from 13 s (240 k-points, light settings) to 15 s (75 k-points, spin-polarised) on 4 vCPUs (AMD EPYC), summing to 42 s.", "r²SCAN single point, 15 runs: from 9 s (14 atoms, 245 k-points, spin-polarised, light settings) to 22 s (28 atoms, 120 k-points, spin-polarised, light settings) on 16 vCPUs (AMD EPYC), summing to 3.4 min.", "r²SCAN relaxation (14 atoms, 288 k-points, 8 steps): 18 s on 16 vCPUs (AMD EPYC).", "r²SCAN single point with band energies (14 atoms, 320 k-points, bands at 429 k-points): 13 s on 16 vCPUs (AMD EPYC).", "Together these used 65 vCPU-minutes."]}}